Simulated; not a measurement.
{"formula": "RbKCa2Sb2", "space_group": "P4mm", "property": "effective masses", "method": {"name": "r²SCAN+rVV10 without spin–orbit coupling or phonons, as the bare bands' conductivity masses, averaged over each edge's carriers at 300 K", "program": "The DFT code and BoltzTraP2 26.3.1", "known_error": "We have no test on bands as narrow as its holes', whose masses depend strongly on the functional, and whose real carriers often hop as small polarons, while in our tests the electrons' masses of 12 semiconductors were 8% off HSE06's."}, "notes": ["A carrier's mass is the harmonic mean over directions.", "The distance to the next band is the least at one k-point, among the states within 0.1 eV of the edge.", "Spin–orbit coupling on its heavy atoms can change the masses markedly.", "Coordinates of k are in the reciprocal axes of the conventional cell.", "The remaining notes are on the crystal's structure and ground state.", "The gap in r²SCAN+rVV10 is typically 20 to 30% too narrow, by our tests."], "structure": {"cell": {"a": 5.326, "c": 8.325}, "sites": [["Rb", "1a", 0, 0, 0], ["K", "1b", 0.5, 0.5, 0.2687], ["Ca", "2c", 0.5, 0, 0.6345], ["Sb", "1a", 0, 0, 0.4344], ["Sb", "1b", 0.5, 0.5, 0.8367]], "relaxed_in": "r²SCAN+rVV10", "starting_structure": "a calculated one from the Open Quantum Materials Database"}, "values": {"electron_mass_mₑ": 0.75, "electron_masses_by_direction_mₑ": {"in the ab plane": 0.94, "along c": 0.53}, "electron_density_of_states_mass_mₑ": 0.74, "effective_density_of_conduction_states_at_300_K_per_cm3": 1.6e+19, "conduction_bottom_at": "M", "distance_to_the_next_conduction_band_eV": 0.16, "hole_mass_mₑ": 3.0, "hole_masses_by_direction_mₑ": {"in the ab plane": 2.1, "along c": 19}, "hole_density_of_states_mass_mₑ": 9.3, "effective_density_of_valence_states_at_300_K_per_cm3": 7.1e+20, "valence_top_at": "near k = (0.26, 0.26, 0.5)", "distance_to_the_next_valence_band_eV": 0.04}, "ground_state": {"method": "r²SCAN+rVV10", "program": "dft", "energy_above_hull_meV_per_atom": 8, "magnetic_order": "none"}, "run_times": {"this_property": ["r²SCAN+rVV10 single point with band energies, 2 runs (6 atoms, 36 k-points): 8 s (bands at 1 k-point) and 10 s (bands at 32 k-points) on 4 vCPUs (Intel Xeon).", "r²SCAN+rVV10 single point with band energies, 5 runs (6 atoms, 36 k-points): from 10 s (bands at 244 k-points) to 28 s (bands at 320 k-points) on 16 vCPUs (Intel Xeon), summing to 91 s.", "BoltzTraP2, band interpolation and Boltzmann transport (6 atoms, 7 bands, 558 irreducible k-points): 12 s on 4 vCPUs (AMD EPYC).", "Together these used 26 vCPU-minutes."]}}